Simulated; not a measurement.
{"property": "core-level binding energies and their shifts (XPS)", "surface": "amorphous Al₂O₃ with 7.2 OH per nm²", "species": "SiMe3(OMe) (methoxytrimethylsilane), adsorbed whole. Its O is bonded to 1 Al of the surface.", "structure_from": "r²SCAN+rVV10 in our DFT code relaxed it, after a search with a learned potential. It's the lowest structure found in which the adsorbate stays whole, and its reactions, which may lead lower, weren't searched for. In that functional it lies at -1.19 eV from the clean slab and the free adsorbate.", "series": ["Core levels after adsorption of trimethylsilyl compounds, Me3SiX, on amorphous Al₂O₃ with 7.2 OH per nm², changing the group X", "Core levels after adsorption of SiMe3(OMe) on hydroxylated amorphous oxides, changing the oxide"], "slab": "The slab was cut from a glass that the learned potential PET-MAD-S 1.6 quenched from the melt, and that r²SCAN+rVV10 relaxed to zero stress. Its lower part is held, and carries three split water molecules. That potential placed the water, and annealed the slab, and r²SCAN+rVV10 then chose among several forms. Here its cell has 36 Al, 62 O, 26 H, Si and 4 C in all, on 1.11 nm², which makes 0.90 of the added species per nm². This is one patch of 1.1 nm² of one glass, whose sites differ from each other and from other patches'. The clean face is metastable, as a rearranged form of a slab of 111 atoms lies about 1.0 eV lower in r²SCAN+rVV10.", "definition": "A binding energy is the energy that takes one electron out of that atom's core shell, with the other electrons relaxed and the nuclei held, as in the main line of an X-ray photoelectron spectrum (XPS). It counts from the clean face's vacuum level, with the substrate's own lines held where they are on the clean face, as spectra are aligned in practice. A measured spectrum counts from the sample's Fermi level, and so lies several eV lower, so it's the distances between the lines here, the substrate's included, that compare with one. A shift is this line less the other, so that a positive one is a higher binding energy. Its initial-state part is the change in the depth of the shell's Kohn–Sham level without a hole, and its final-state part is the rest, which is negative where the hole is better screened. Satellites, multiplets and vibrations are left out.", "method": "Plane-wave PAW DFT in VASP 6.6.1, in r²SCAN, HSE06 and PBEsol, all on that one structure, with a cutoff of 450 eV, real-space projectors, Gaussian smearing of 0.05 eV, the Γ point, and the Coulomb kernel cut off across the vacuum. The PAW files are Al_GW, O, H, Si_GW and C. Each energy is the difference of two self-consistent total energies, with and without the hole (ΔSCF). The hole is spherical and has no spin, and the rest of the core is frozen. The runs have no spin. The electron leaves the slab. Our own classical correction turns the thin slab, with a hole in every cell, into a thick solid with one hole. It treats the hole as a charge in a layered dielectric (after Komsa and Pasquarello, Phys. Rev. Lett. 110, 095505, 2013), whose permittivity is the slab's own answer to a field in r²SCAN. With a hole the bands' fillings are held, with few or no empty bands, so VASP's warnings of too few bands and of their order are expected. The energy is minimised until a step gains under 3 meV, or for at most 16 steps (twice, if those still gain over 30), in PBEsol from the ground state's orbitals, and then in each other functional from the last one's. That aims at the state which grows out of the ground state, though where the hole pulls an empty level down, electrons can drift into it. Charges are Bader's, from critic2, and count the hole's own. They're only a rough guide to a shift, since a hole makes its atom's basin swell, and the border between two atoms of one element moves easily. So a species' gain of Bader electrons overstates what the hole draws from the slab, most of all where its atom is bonded to the surface. A bond here is a distance within about 0.4 Å of the sum of two covalent radii.", "scale": "The calculation gives only differences, so each functional is made to match one measured line of each element, which no shift depends on: Si 2p3/2 at 107.1 eV in SiH4 gas (our estimate from the 107.3 eV that Ozaki et al., 2016 give for Si 2p, which we take for the doublet's centre); O 1s at 539.9 eV in H2O gas (as given by Ozaki et al., 2016); C 1s at 290.84 eV in CH4 gas (as given by Wang and Chong, 2025); Al 2p3/2 at 72.7 eV from the Fermi level in aluminium (as given by Preobrajenski et al., 2021), with HSE06 made to match r²SCAN on AlCl3 gas instead. ", "known_errors": "Our lab check was on OH, water and small molecules on oxides, half of them on TiO₂. r²SCAN missed 14 measured shifts between two lines of one element in one sample by 0.30 eV on average, or 11% of their mean size (HSE06 by 0.31 eV and PBEsol by 0.29 eV), and by 1.1 at most, and had the right sign in 14 of the 14 of 0.2 eV or more. It missed 4 distances between lines of unlike elements by 0.34 eV on average, or 0.16% (HSE06 by 0.26 eV and PBEsol by 0.53 eV), and by 0.5 at most. That met our own marks. It had no case like this one, with such a species on this sort of substrate, so these values' errors may be larger. The scale of Al is set in a metallic crystal, and carries over to other materials less well. On such scales r²SCAN's binding energies of gases were off from measurements by -0.1 to +0.1 eV for Sn, -1.2 to -0.3 eV for Ti, -1.1 to -0.3 eV for Cr, +0.3 to +0.4 eV for Fe and +0.2 to +0.9 eV for Co (at most 0.3%), and no other element was tested. A distance between such a line and another element's has that error too, and shifts between like compounds should be surer. On the molecules by which we chose the PAW files, r²SCAN's shifts differed on average from those of all-electron PySCF, whose whole core relaxes, by 0.18 eV for Si (7%; 6 molecules; 0.11 eV in the final-state part alone), 0.03 eV for O (2%; 8 molecules; 0.05 eV in the final-state part alone), 0.05 eV for C (1%; 10 molecules; 0.03 eV in the final-state part alone) and 0.15 eV for Al (6%; 6 molecules; 0.09 eV in the final-state part alone). In tests on a few insulators and semiconductors, a line moved by 0.03 eV on average and 0.16 at most with the holes twice as far apart, at the same coverage (21 holes, in PBEsol); by 0.03 eV on average and 0.10 at most with a thicker slab (9 holes, in PBEsol); by 0.01 eV on average and 0.08 at most with a finer k-mesh (15 holes, in PBEsol); by 0.03 eV on average and 0.13 at most with a cutoff of 600 eV and exact projectors (9 holes, in r²SCAN). Between our thin slabs of one compound, the distance of the substrate's own lines from each other varies by up to about 0.4 eV (0.7 in SrTiO₃). No shift of a surface species from a free molecule was checked against measurements, and such a one also has the error of the face's vacuum level. The lines are for this coverage, and include the field of the species in the other cells. In three PBEsol tests outside metals, a quarter of the coverage moved a line by 0.14 to 0.37 eV, or 14 to 27% of the species' change to the vacuum level. A line also depends on its structure: bonds 0.02 Å shorter moved one molecule's Hf 4f by 0.22 eV.", "substrate": {"about": "Its own lines are of a hole on one atom near the clean slab's middle, which is only 5 Å under its outermost atoms, moved by their initial-state shifts to the mean of that element's atoms there.", "binding_energy_eV": {"Al 2p3/2": {"r²SCAN": 79.2, "HSE06": 79.16, "PBEsol": 78.93}, "O 1s": {"r²SCAN": 536.03, "HSE06": 535.99, "PBEsol": 536.04}}, "standard_deviation_of_those_atoms'_levels_in_r²SCAN_eV": {"Al": 0.38, "O": 0.44}, "electronic_permittivity_in_the_slab's_middle_in_r²SCAN": 2.8, "change_of_the_vacuum_level_from_the_clean_face's_in_r²SCAN_eV": -0.77}, "lines": [{"line": "Si 2p3/2", "atom": "Si1", "which_is": "Si in SiMe3(OMe), bonded to O and 3 C", "atoms_like_it_with_itself": 1, "bond_lengths_ang": {"O": [1.73], "C": [1.85, 1.86, 1.87]}, "height_over_the_clean_face's_outermost_heavy_atom_ang": 1.4, "binding_energy_eV": {"r²SCAN": 106.8, "HSE06": 106.85, "PBEsol": 106.71}, "shifts": [{"from": "free SiMe3(OMe)'s Si bonded to O and 3 C", "eV": {"r²SCAN": 0.49, "HSE06": 0.51, "PBEsol": 0.4}, "initial-state_part_in_r²SCAN_eV": 1.26, "final-state_part_in_r²SCAN_eV": -0.77}], "in_r²SCAN": {"bader_charge_without_and_with_the_hole_e": [2.89, 2.1], "species'_gain_of_bader_electrons_with_the_hole": 0.08, "correction_for_the_hole's_images_already_included_eV": 3.23}}, {"line": "O 1s", "atom": "O2", "which_is": "O in SiMe3(OMe), bonded to C and Si, and to Al of the surface", "atoms_like_it_with_itself": 1, "bond_lengths_ang": {"C": [1.45], "Si": [1.73], "surface Al": [1.98]}, "height_over_the_clean_face's_outermost_heavy_atom_ang": 0.0, "binding_energy_eV": {"r²SCAN": 538.59, "HSE06": 538.58, "PBEsol": 538.59}, "shifts": [{"from": "the substrate's own line", "eV": {"r²SCAN": 2.56, "HSE06": 2.59, "PBEsol": 2.55}, "initial-state_part_in_r²SCAN_eV": 2.19, "final-state_part_in_r²SCAN_eV": 0.37}, {"from": "free SiMe3(OMe)'s O bonded to C and Si", "eV": {"r²SCAN": 1.01, "HSE06": 1.03, "PBEsol": 0.91}, "initial-state_part_in_r²SCAN_eV": 2.08, "final-state_part_in_r²SCAN_eV": -1.07}], "in_r²SCAN": {"bader_charge_without_and_with_the_hole_e": [-1.42, -0.82], "species'_gain_of_bader_electrons_with_the_hole": 0.1, "correction_for_the_hole's_images_already_included_eV": 3.08}}, {"line": "C 1s", "atom": "C3", "which_is": "C in SiMe3(OMe), bonded to 3 H and O", "atoms_like_it_with_itself": 1, "bond_lengths_ang": {"H": [1.09, 1.09, 1.09], "O": [1.45]}, "height_over_the_clean_face's_outermost_heavy_atom_ang": 0.3, "binding_energy_eV": {"r²SCAN": 292.17, "HSE06": 292.23, "PBEsol": 292.02}, "shifts": [{"from": "free SiMe3(OMe)'s C bonded to 3 H and O", "eV": {"r²SCAN": 0.03, "HSE06": 0.08, "PBEsol": -0.06}, "initial-state_part_in_r²SCAN_eV": 1.07, "final-state_part_in_r²SCAN_eV": -1.04}], "in_r²SCAN": {"bader_charge_without_and_with_the_hole_e": [0.34, -0.62], "species'_gain_of_bader_electrons_with_the_hole": 0.09, "correction_for_the_hole's_images_already_included_eV": 3.07}}, {"line": "C 1s", "atom": "C4", "which_is": "C in SiMe3(OMe), bonded to 3 H and Si", "atoms_like_it_with_itself": 3, "bond_lengths_ang": {"H": [1.09, 1.09, 1.09], "Si": [1.86]}, "height_over_the_clean_face's_outermost_heavy_atom_ang": 2.1, "binding_energy_eV": {"r²SCAN": 289.86, "HSE06": 289.91, "PBEsol": 289.84}, "shifts": [{"from": "free SiMe3(OMe)'s C bonded to 3 H and Si", "eV": {"r²SCAN": 0.05, "HSE06": 0.07, "PBEsol": -0.03}, "initial-state_part_in_r²SCAN_eV": 0.79, "final-state_part_in_r²SCAN_eV": -0.74}], "in_r²SCAN": {"bader_charge_without_and_with_the_hole_e": [-0.73, -1.42], "species'_gain_of_bader_electrons_with_the_hole": 0.07, "range_of_the_like_atoms'_initial-state_shifts_from_this_one_eV": [-0.19, 0.12], "correction_for_the_hole's_images_already_included_eV": 3.29}}, {"line": "Al 2p3/2", "atom": "Al5", "which_is": "surface Al bonded to 5 O, and to O of the species", "atoms_like_it_with_itself": 1, "bond_lengths_ang": {"O": [1.83, 1.86, 1.88, 1.96, 2.15], "species O": [1.98]}, "height_over_the_clean_face's_outermost_heavy_atom_ang": -1.9, "binding_energy_eV": {"r²SCAN": 79.94, "HSE06": 79.91, "PBEsol": 79.63}, "shifts": [{"from": "the substrate's own line", "eV": {"r²SCAN": 0.74, "HSE06": 0.75, "PBEsol": 0.7}, "initial-state_part_in_r²SCAN_eV": 0.64, "final-state_part_in_r²SCAN_eV": 0.1}], "in_r²SCAN": {"bader_charge_without_and_with_the_hole_e": [2.52, 2.97], "correction_for_the_hole's_images_already_included_eV": 2.83}}], "agreement_of_the_functionals": {"shifts_whose_sign_they_agree_on": 4, "shifts_whose_sign_they_disagree_on": 0, "other_shifts_within_0.1_eV_of_zero_in_one_or_more": 2, "their_mean_span": "0.09 eV, or 11% of the shifts' mean size"}, "clean_face's_top_atoms'_binding_energies_in_r²SCAN_eV": ["O bonded to H and 2 Al, 1.3 Å deep: 537.32", "O bonded to H and 2 Al, 2.4 Å deep: 537.54", "Al bonded to 5 O, 1.4 Å deep: 79.40", "Al bonded to 5 O, 3.2 Å deep: 79.84", "O bonded to H and Al, 0.0 Å deep: 536.31", "O bonded to H and Al, 0.5 Å deep: 537.19", "O bonded to H and 3 Al, 2.9 Å deep: 537.35", "Al bonded to 6 O, 2.8 Å deep: 79.67", "O bonded to 3 Al, 2.8 Å deep: 535.97", "O bonded to 3 Al, 2.8 Å deep: 536.76", "Al bonded to 4 O, 3.0 Å deep: 79.31", "O bonded to 2 Al, 2.5 Å deep: 535.84"], "structure": {"about": "In Å, with z along the outward normal. The atoms with lines are numbered, and the rest of the species and the slab's nearest atoms follow.", "cell_ang": [[10.363, 0.0, 0.0], [-0.074, 10.699, 0.0], [0.0, 0.0, 25.0]], "atoms": ["Si1 0.00 0.00 0.00", "O2 -0.99 0.17 -1.41", "C3 -2.40 0.32 -1.13", "C4 -0.42 -1.67 0.71", "Al5 -0.43 0.19 -3.31", "C 1.81 0.11 -0.38", "H 2.34 -0.38 0.45", "H 2.14 1.15 -0.44", "H 2.07 -0.39 -1.31", "C -0.47 1.41 1.13", "H -1.45 1.31 1.61", "H 0.28 1.49 1.92", "H -0.47 2.35 0.57", "H 0.08 -2.44 0.12", "H -1.49 -1.87 0.73", "H -0.04 -1.75 1.73", "H -2.95 -0.46 -1.65", "H -2.72 1.30 -1.47", "H -2.58 0.24 -0.06", "O 0.64 -1.30 -3.29", "O 0.91 1.39 -2.80", "O -1.98 -0.74 -3.81", "O -1.55 1.71 -3.85", "O 0.58 0.50 -5.18", "H 2.91 -2.59 -1.30", "H 0.64 2.24 -2.39", "O 2.08 -3.05 -1.40", "H -1.16 -3.61 -1.88", "H 5.20 2.40 -1.44", "Al -2.87 0.69 -4.40", "Al 1.56 -1.08 -4.90", "Al 1.93 1.57 -4.30", "O -0.39 -3.89 -2.38", "O 5.39 3.14 -2.03", "O -4.52 1.11 -3.84", "O 2.88 0.04 -4.19", "H 1.03 4.32 -1.17", "H 3.14 2.95 -2.71", "O 0.47 4.00 -1.89", "Al 1.17 -2.95 -2.87", "Al -1.97 -2.10 -4.94", "Al -0.95 3.03 -4.83", "O -0.31 -2.31 -5.50"]}, "run_times": ["the ground state of a slab in VASP, in PBEsol and then r²SCAN and then HSE06, with its answer to a field (129 atoms): 855 s on 16 vCPUs (AMD EPYC).", "a core hole of a slab in VASP, in PBEsol and then r²SCAN and then HSE06, 5 runs (129 atoms): 323 to 549 s each on 16 vCPUs (AMD EPYC, Intel Xeon)."]}